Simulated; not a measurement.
{"material": "amorphous Ti₀.₉Ta₀.₁O₂.₀₅ on monolayer MoSe₂", "family": "amorphous insulators on monolayer channels", "design": {"channel": "MoSe2", "host": "Ti", "guest": "Ta", "share": 0.1, "nitrogen": 0}, "what": "one periodic stack of amorphous Ti₀.₉Ta₀.₁O₂.₀₅ and monolayer MoSe₂, with two interfaces", "formula": "Mo12Ta4Ti36H8O86Se24", "method": "A stack is periodic, with one perfect trigonal prismatic sheet of 12 formula units between the two faces of a film of the insulator. The film was melted and quenched alone by the learned potential PET-MAD, with every mass set to 25 u, and four hydrogens on each face, which extra anions balance (two H₂O in an oxide). Restraints kept it within 21 Å, the anions apart, and each hydrogen on an anion near its face. That potential, with D3's dispersion, laid the sheet on the film and set the stack's height. Then r²SCAN+rVV10 relaxed its atoms for up to about eight steps at Γ, and r²SCAN at one other k-point lined up the sheet and the film's middle by the potentials at their atoms. The insulator's edges are medians over 6 cells of the glass alone, which PET-MAD quenched and r²SCAN relaxed. They are from PBE0 with 1/ε∞ of exact exchange, in one snapshot of PET-MAD's zero-point and 300 K vibrations. The sheet is cut from the 2H crystal, as r²SCAN+rVV10 relaxes that. Its edges are the free sheet's in HSE06, each moved as spin–orbit coupling moves r²SCAN's. The code is our DFT code, but for the crystal, the spin–orbit shifts and the glass's ε∞, which are VASP's.", "check_against_measurements": {"summary": "This method failed its check, against 20 barriers for holes by photoemission on MoS₂ and WS₂ of one or more layers. A change of insulator was 1.31 eV off (root mean square), where 0.5 was allowed and predicting no change gives 1.28. The values were 1.0 eV off, and the worst, one each of TiO₂ and ZnO, 2.5 eV. Three changes of channel on silica were 0.95 eV off, against 0.57. Six conduction edges by internal photoemission were from 0.4 eV too low to 1.4 eV too high. These figures are from before hydrogen was tethered to the anions in the melt. The channel's gap, which the barrier for electrons subtracts, is unchecked, as are the density, the permittivity and the bonds.", "properties": {}}, "caveats": ["The barriers rest on the dipoles of the film's faces, which the potential and the assumed amount of hydrogen set, and the standard errors leave that out. The potential feels no long-range field, and nothing keeps a film unpolarised. So a stack's barriers are for the film's middle, between faces whose own can differ by 2 eV. An insulator that is grown on a sheet may meet it quite differently, and its screening of the sheet's gap isn't included.", "A stack has a gap if r²SCAN gives it over 0.3 eV at its one k-point. The others are averaged in, and the mean is unsound if they are the majority.", "By our own rule, a cell is partly crystallised if its cations' strongest Bragg peak is over half a perfect crystal's. Glassy ones have 0.15 to 0.4 of it, and some lie between.", "The hybrid's gaps of these glasses can miss those of real films by about 2 eV either way. Silica's is 9.9 eV against a measured 8.9 (Afanas'ev and Stesmans, 2000).", "The quick quench leaves defects in some films, such as molecules of water, or silicon with under four anions."], "this_stack": {"electron_barrier_ev": 0.589, "hole_barrier_ev": 2.266, "r2scan_gap_at_one_k_point_ev": 1.844}, "mean_of_all_stacks": {"electron_barrier_ev": 0.052, "hole_barrier_ev": 2.803, "percent_with_a_gap": 100.0}, "partly_crystallised": false, "strongest_bragg_peak_of_the_cations": 0.387, "closest_pair_across_without_hydrogen": {"atoms": "Se–O", "angstrom": 2.96}, "hydrogens_on_no_anion": 0, "oxygens_with_two_or_more_hydrogens": 3, "quench_ps": 14.1, "structure_from_learned_potential": {"lattice_angstrom": [[11.46, 0.0, 0.0], [-5.73, 9.924, 0.0], [0.0, 0.0, 23.818]], "sites_fractional": [["Mo", 0.1554, 0.6591, 0.0732], ["Se", 0.822, 0.325, 0.0034], ["Se", 0.8221, 0.3248, 0.1422], ["Mo", 0.3239, 0.9921, 0.073], ["Se", 0.9887, 0.6582, 0.0035], ["Se", 0.9886, 0.6589, 0.1429], ["Mo", 0.157, 0.1592, 0.0725], ["Se", 0.8227, 0.8255, 0.0033], ["Se", 0.8215, 0.8246, 0.1416], ["Mo", 0.3238, 0.4931, 0.0727], ["Se", 0.9899, 0.1588, 0.0031], ["Se", 0.9901, 0.1591, 0.1421], ["Mo", 0.4907, 0.8254, 0.0735], ["Se", 0.1563, 0.4925, 0.0033], ["Se", 0.1553, 0.493, 0.1412], ["Mo", 0.49, 0.3257, 0.0732], ["Se", 0.1566, 0.9917, 0.0034], ["Se", 0.1572, 0.9922, 0.1414], ["Mo", 0.6552, 0.6581, 0.0726], ["Se", 0.3237, 0.3262, 0.0031], ["Se", 0.3229, 0.3262, 0.1417], ["Mo", 0.8228, 0.992, 0.0729], ["Se", 0.4897, 0.6594, 0.0032], ["Se", 0.4896, 0.6584, 0.1428], ["Mo", 0.656, 0.1582, 0.0732], ["Se", 0.3235, 0.8235, 0.0048], ["Se", 0.3229, 0.8255, 0.1427], ["Mo", 0.8218, 0.4915, 0.0732], ["Se", 0.4897, 0.1586, 0.0043], ["Se", 0.4895, 0.1587, 0.1428], ["Mo", 0.989, 0.8251, 0.0729], ["Se", 0.6558, 0.4915, 0.0033], ["Se", 0.656, 0.4927, 0.1425], ["Mo", 0.9887, 0.325, 0.0726], ["Se", 0.6562, 0.9918, 0.0035], ["Se", 0.657, 0.9922, 0.1429], ["Ti", 0.8234, 0.3842, 0.3118], ["O", 0.5614, 0.0565, 0.8228], ["O", 0.416, 0.9019, 0.3197], ["Ti", 0.3786, 0.0798, 0.4704], ["O", 0.2966, 0.1487, 0.8374], ["Ti", 0.5524, 0.5816, 0.5522], ["O", 0.873, 0.4741, 0.3792], ["O", 0.4357, 0.1622, 0.645], ["O", 0.03, 0.1341, 0.8131], ["O", 0.8051, 0.9087, 0.6091], ["Ti", 0.6189, 0.0855, 0.7464], ["O", 0.5585, 0.9106, 0.7276], ["O", 0.6974, 0.6253, 0.6028], ["Ti", 0.2309, 0.7825, 0.3126], ["Ti", 0.5685, 0.1062, 0.6004], ["O", 0.9892, 0.9595, 0.2462], ["O", 0.5445, 0.254, 0.8695], ["O", 0.0048, 0.9503, 0.3614], ["O", 0.6077, 0.6902, 0.4891], ["O", 0.4727, 0.4841, 0.2855], ["O", 0.6889, 0.5281, 0.5062], ["O", 0.9664, 0.3254, 0.3354], ["O", 0.308, 0.6527, 0.4928], ["O", 0.2741, 0.2612, 0.368], ["O", 0.5272, 0.8741, 0.507], ["O", 0.4843, 0.0367, 0.4309], ["O", 0.1701, 0.0948, 0.7335], ["O", 0.3388, 0.9583, 0.8901], ["Ti", 0.0139, 0.2898, 0.4744], ["O", 0.9209, 0.5417, 0.6234], ["O", 0.1768, 0.377, 0.2492], ["O", 0.3891, 0.4237, 0.5385], ["Ti", 0.7227, 0.6392, 0.4433], ["O", 0.8515, 0.2514, 0.4456], ["O", 0.1175, 0.7127, 0.4672], ["Ti", 0.5024, 0.3026, 0.6952], ["O", 0.1534, 0.6969, 0.6911], ["Ti", 0.2902, 0.0626, 0.5939], ["O", 0.6732, 0.001, 0.3895], ["Ti", 0.3032, 0.5486, 0.7984], ["O", 0.6411, 0.5329, 0.3848], ["Ti", 0.1827, 0.7513, 0.7637], ["O", 0.71, 0.344, 0.5886], ["O", 0.4631, 0.6876, 0.8222], ["Ti", 0.4176, 0.076, 0.8146], ["O", 0.6689, 0.1758, 0.6729], ["O", 0.1065, 0.4643, 0.4421], ["O", 0.9823, 0.1808, 0.5466], ["O", 0.2417, 0.0173, 0.4144], ["O", 0.0638, 0.8136, 0.7695], ["O", 0.1958, 0.6725, 0.3752], ["Ta", 0.7858, 0.7678, 0.6549], ["Ti", 0.0596, 0.8249, 0.4976], ["O", 0.4361, 0.2565, 0.4589], ["O", 0.9784, 0.1487, 0.4133], ["Ti", 0.9228, 0.9694, 0.4273], ["O", 0.0277, 0.7149, 0.3315], ["O", 0.6845, 0.4141, 0.7011], ["O", 0.4766, 0.674, 0.5868], ["Ti", 0.0736, 0.7124, 0.6278], ["O", 0.4585, 0.1217, 0.5459], ["O", 0.1164, 0.416, 0.5425], ["O", 0.7056, 0.2003, 0.332], ["O", 0.9689, 0.7273, 0.5566], ["Ti", 0.7884, 0.3701, 0.6594], ["Ti", 0.2127, 0.316, 0.5587], ["O", 0.4403, 0.1438, 0.3359], ["Ti", 0.0741, 0.9217, 0.7113], ["Ti", 0.8177, 0.5138, 0.5534], ["O", 0.2074, 0.6546, 0.2637], ["O", 0.2184, 0.1672, 0.586], ["O", 0.2777, 0.3956, 0.838], ["O", 0.3842, 0.3363, 0.7434], ["O", 0.4713, 0.4252, 0.6496], ["O", 0.243, 0.4827, 0.3421], ["O", 0.7948, 0.7153, 0.2937], ["Ti", 0.0562, 0.3216, 0.6846], ["Ti", 0.9774, 0.8424, 0.3039], ["O", 0.4604, 0.7429, 0.3994], ["O", 0.2292, 0.9573, 0.5249], ["O", 0.6984, 0.4292, 0.2851], ["O", 0.1766, 0.2647, 0.4805], ["O", 0.2501, 0.1902, 0.2725], ["O", 0.7922, 0.1467, 0.7679], ["O", 0.7104, 0.1025, 0.5694], ["Ti", 0.3322, 0.3276, 0.4403], ["O", 0.7893, 0.9735, 0.4851], ["O", 0.9443, 0.3839, 0.6904], ["O", 0.909, 0.707, 0.4369], ["O", 0.9079, 0.918, 0.7167], ["O", 0.5019, 0.1775, 0.7521], ["Ti", 0.2957, 0.5896, 0.4142], ["Ti", 0.1111, 0.4685, 0.2858], ["O", 0.3244, 0.9148, 0.7748], ["Ti", 0.8208, 0.0371, 0.5567], ["Ti", 0.5729, 0.7749, 0.7606], ["O", 0.1798, 0.3718, 0.7423], ["O", 0.9499, 0.4547, 0.2574], ["O", 0.1976, 0.6937, 0.5777], ["Ti", 0.8446, 0.1803, 0.376], ["O", 0.2092, 0.3833, 0.6356], ["O", 0.7511, 0.8114, 0.4087], ["O", 0.3959, 0.6026, 0.7259], ["Ta", 0.8848, 0.0489, 0.7632], ["Ti", 0.5311, 0.0539, 0.357], ["O", 0.8384, 0.0477, 0.3067], ["O", 0.9404, 0.7523, 0.6669], ["O", 0.3889, 0.4997, 0.4273], ["Ti", 0.0116, 0.6326, 0.3997], ["Ti", 0.651, 0.5465, 0.3086], ["O", 0.1919, 0.9315, 0.2958], ["Ti", 0.2981, 0.3747, 0.3027], ["Ti", 0.1251, 0.5698, 0.5149], ["Ta", 0.6122, 0.8542, 0.4423], ["O", 0.4537, 0.9237, 0.6063], ["Ti", 0.3514, 0.4447, 0.6892], ["Ti", 0.4029, 0.7725, 0.5601], ["O", 0.6544, 0.7118, 0.7101], ["O", 0.7372, 0.893, 0.7945], ["O", 0.0068, 0.9521, 0.4846], ["Ta", 0.2248, 0.2318, 0.7962], ["Ti", 0.2657, 0.0855, 0.343], ["O", 0.9545, 0.1463, 0.6913], ["O", 0.173, 0.9223, 0.6422], ["O", 0.1912, 0.6171, 0.8052], ["O", 0.9279, 0.489, 0.5112], ["H", 0.2901, 0.184, 0.2379], ["H", 0.0781, 0.0395, 0.2456], ["H", 0.9074, 0.0408, 0.285], ["H", 0.7656, 0.9563, 0.3113], ["H", 0.4946, 0.2739, 0.8968], ["H", 0.3603, 0.8875, 0.8951], ["H", 0.6091, 0.2393, 0.8897], ["H", 0.2498, 0.9278, 0.9049]]}, "structure_after_r2scan": {"lattice_angstrom": [[11.46, 0.0, 0.0], [-5.73, 9.924, 0.0], [0.0, 0.0, 23.818]], "sites_fractional": [["Mo", 0.1601, 0.6679, 0.0724], ["Se", 0.8269, 0.3342, 0.0031], ["Se", 0.8281, 0.3341, 0.1426], ["Mo", 0.3286, 0.0014, 0.0724], ["Se", 0.9934, 0.6674, 0.0028], ["Se", 0.9945, 0.6682, 0.1432], ["Mo", 0.1615, 0.1686, 0.0722], ["Se", 0.8275, 0.8345, 0.0027], ["Se", 0.8264, 0.8332, 0.1421], ["Mo", 0.3279, 0.5025, 0.072], ["Se", 0.9946, 0.1678, 0.0025], ["Se", 0.9954, 0.1688, 0.1425], ["Mo", 0.4961, 0.8344, 0.073], ["Se", 0.1605, 0.5015, 0.0022], ["Se", 0.1607, 0.5025, 0.1411], ["Mo", 0.495, 0.3349, 0.0727], ["Se", 0.1608, 0.0009, 0.0029], ["Se", 0.1622, 0.0012, 0.1414], ["Mo", 0.6603, 0.6674, 0.0723], ["Se", 0.3286, 0.3353, 0.0024], ["Se", 0.3284, 0.3363, 0.1414], ["Mo", 0.8287, 0.0015, 0.0728], ["Se", 0.4949, 0.6685, 0.0023], ["Se", 0.4941, 0.6672, 0.1428], ["Mo", 0.6613, 0.1674, 0.0732], ["Se", 0.3293, 0.8334, 0.004], ["Se", 0.3281, 0.8347, 0.1423], ["Mo", 0.8279, 0.5013, 0.073], ["Se", 0.4952, 0.1676, 0.0037], ["Se", 0.4941, 0.1678, 0.143], ["Mo", 0.9937, 0.8338, 0.0726], ["Se", 0.6615, 0.501, 0.0028], ["Se", 0.6611, 0.5017, 0.1426], ["Mo", 0.9945, 0.3344, 0.0722], ["Se", 0.6621, 0.0014, 0.0032], ["Se", 0.6623, 0.0011, 0.1431], ["Ti", 0.8248, 0.385, 0.3121], ["O", 0.551, 0.0413, 0.8232], ["O", 0.4103, 0.898, 0.3266], ["Ti", 0.3802, 0.0836, 0.4706], ["O", 0.2938, 0.1452, 0.8373], ["Ti", 0.5544, 0.5817, 0.5521], ["O", 0.8641, 0.4703, 0.3799], ["O", 0.4312, 0.1572, 0.6462], ["O", 0.0243, 0.1274, 0.8152], ["O", 0.799, 0.9044, 0.6092], ["Ti", 0.6157, 0.0793, 0.7477], ["O", 0.5589, 0.9059, 0.727], ["O", 0.6963, 0.6214, 0.603], ["Ti", 0.2296, 0.7816, 0.3126], ["Ti", 0.5668, 0.105, 0.6007], ["O", 0.9948, 0.972, 0.2482], ["O", 0.5406, 0.2422, 0.8693], ["O", 0.003, 0.9448, 0.3617], ["O", 0.6081, 0.688, 0.4878], ["O", 0.4785, 0.4873, 0.2808], ["O", 0.6878, 0.5256, 0.5061], ["O", 0.9731, 0.3288, 0.3387], ["O", 0.3061, 0.6512, 0.4935], ["O", 0.274, 0.2587, 0.3626], ["O", 0.5264, 0.8726, 0.5052], ["O", 0.4951, 0.0509, 0.4323], ["O", 0.1627, 0.0906, 0.7339], ["O", 0.2946, 0.9377, 0.8837], ["Ti", 0.0101, 0.2798, 0.4759], ["O", 0.9156, 0.5381, 0.6239], ["O", 0.1798, 0.3891, 0.2503], ["O", 0.3897, 0.4239, 0.5451], ["Ti", 0.7202, 0.6348, 0.442], ["O", 0.8513, 0.2455, 0.4458], ["O", 0.1179, 0.708, 0.4636], ["Ti", 0.4993, 0.2966, 0.6969], ["O", 0.1484, 0.6897, 0.6915], ["Ti", 0.2884, 0.0565, 0.5937], ["O", 0.6705, 0.9966, 0.3888], ["Ti", 0.3011, 0.5459, 0.8004], ["O", 0.638, 0.5311, 0.3825], ["Ti", 0.1798, 0.7483, 0.7637], ["O", 0.708, 0.3392, 0.5892], ["O", 0.4623, 0.6846, 0.8234], ["Ti", 0.411, 0.0659, 0.8149], ["O", 0.6652, 0.1708, 0.6734], ["O", 0.1079, 0.4566, 0.4442], ["O", 0.9757, 0.174, 0.5464], ["O", 0.2495, 0.0276, 0.4124], ["O", 0.06, 0.8095, 0.769], ["O", 0.1766, 0.6398, 0.3674], ["Ta", 0.7824, 0.7651, 0.6553], ["Ti", 0.0595, 0.8192, 0.4965], ["O", 0.4352, 0.2611, 0.4614], ["O", 0.9789, 0.1433, 0.4138], ["Ti", 0.9216, 0.9629, 0.4271], ["O", 0.0308, 0.7197, 0.3331], ["O", 0.6819, 0.409, 0.7027], ["O", 0.4812, 0.6788, 0.5855], ["Ti", 0.0714, 0.7082, 0.6281], ["O", 0.457, 0.1236, 0.5466], ["O", 0.1157, 0.4113, 0.5448], ["O", 0.7102, 0.1992, 0.3319], ["O", 0.9685, 0.7231, 0.5555], ["Ti", 0.7854, 0.3664, 0.6602], ["Ti", 0.2146, 0.3134, 0.5601], ["O", 0.4492, 0.1485, 0.3327], ["Ti", 0.0707, 0.9178, 0.7111], ["Ti", 0.8154, 0.5093, 0.5531], ["O", 0.2167, 0.6647, 0.2611], ["O", 0.2162, 0.1606, 0.5861], ["O", 0.274, 0.3912, 0.8393], ["O", 0.3787, 0.3281, 0.7447], ["O", 0.4713, 0.4216, 0.653], ["O", 0.2579, 0.48, 0.3436], ["O", 0.799, 0.7163, 0.292], ["Ti", 0.053, 0.3166, 0.6865], ["Ti", 0.9801, 0.8451, 0.302], ["O", 0.4546, 0.7357, 0.4002], ["O", 0.2307, 0.9533, 0.5233], ["O", 0.7016, 0.4295, 0.2841], ["O", 0.1771, 0.2595, 0.4824], ["O", 0.2609, 0.1925, 0.2671], ["O", 0.7878, 0.1405, 0.7705], ["O", 0.7059, 0.0989, 0.5683], ["Ti", 0.3227, 0.3147, 0.4359], ["O", 0.7871, 0.9674, 0.4844], ["O", 0.942, 0.3805, 0.691], ["O", 0.9063, 0.7036, 0.4369], ["O", 0.9018, 0.912, 0.7168], ["O", 0.5006, 0.1722, 0.7538], ["Ti", 0.2938, 0.579, 0.4149], ["Ti", 0.1228, 0.4847, 0.292], ["O", 0.3221, 0.9125, 0.7689], ["Ti", 0.8137, 0.0305, 0.5558], ["Ti", 0.5713, 0.7703, 0.7618], ["O", 0.1758, 0.3671, 0.7441], ["O", 0.9613, 0.4659, 0.2626], ["O", 0.1932, 0.6889, 0.5776], ["Ti", 0.8497, 0.1799, 0.3745], ["O", 0.2063, 0.3744, 0.638], ["O", 0.7488, 0.807, 0.4071], ["O", 0.3922, 0.597, 0.728], ["Ta", 0.8812, 0.0426, 0.7645], ["Ti", 0.5354, 0.0561, 0.3585], ["O", 0.8421, 0.0499, 0.3059], ["O", 0.9373, 0.7497, 0.6658], ["O", 0.3842, 0.4903, 0.4332], ["Ti", 0.0077, 0.6274, 0.3986], ["Ti", 0.654, 0.5479, 0.3062], ["O", 0.1943, 0.9317, 0.294], ["Ti", 0.3028, 0.376, 0.2967], ["Ti", 0.1239, 0.5629, 0.5155], ["Ta", 0.6103, 0.8494, 0.4408], ["O", 0.4474, 0.9229, 0.6048], ["Ti", 0.3486, 0.4385, 0.6916], ["Ti", 0.4025, 0.7719, 0.5587], ["O", 0.6501, 0.706, 0.7104], ["O", 0.7353, 0.8864, 0.7964], ["O", 0.008, 0.9478, 0.4844], ["Ta", 0.2193, 0.2273, 0.7978], ["Ti", 0.2749, 0.0896, 0.339], ["O", 0.9489, 0.1415, 0.6927], ["O", 0.1699, 0.9161, 0.6422], ["O", 0.1897, 0.6151, 0.8053], ["O", 0.9266, 0.4857, 0.5112], ["H", 0.3068, 0.1864, 0.2342], ["H", 0.0844, 0.0512, 0.2448], ["H", 0.9085, 0.0379, 0.2835], ["H", 0.7635, 0.9612, 0.3089], ["H", 0.4997, 0.2766, 0.8948], ["H", 0.3211, 0.8883, 0.9089], ["H", 0.6122, 0.2386, 0.889], ["H", 0.2428, 0.9672, 0.9056]]}, "definitions": "The barrier for holes is the channel's valence edge less the insulator's, and that for electrons is the insulator's conduction edge less the channel's. By our own rule, the glass's valence edge passes over one filled level for every 20 anions, which in oxides usually puts it 0.2 to 0.7 eV under the highest, and with nitrogen can put it further. Its conduction edge passes over up to as many empty levels that are spread over fewer than ten atoms.", "run_times": ["r²SCAN and HSE06 on the channel in our DFT code, 2 runs (3 to 12 atoms): 10 to 58 s each on 16 vCPUs (AMD EPYC).", "melt, quench and vibrations of the glass with PET-MAD, 6 runs (107 atoms): 2,342 to 2,543 s each on 4 vCPUs (AMD EPYC).", "r²SCAN relaxation of the glass in our DFT code, 6 runs (107 atoms): 296 to 766 s each on 16 vCPUs (AMD EPYC).", "levels of the glass in our DFT code, once with HSE06 and twice with dielectric-dependent PBE0, 6 runs (107 atoms): 340 to 568 s each on 16 vCPUs (AMD EPYC, Intel Xeon).", "melt and quench of the film with PET-MAD, 16 runs (134 atoms): 2,154 to 2,543 s each on 4 vCPUs (AMD EPYC, Intel Xeon).", "relaxation of the sheet on the film with PET-MAD and D3, 16 runs (170 atoms): 380 to 1,174 s each on 4 vCPUs (AMD EPYC, Intel Xeon).", "r²SCAN+rVV10 relaxation of the stack in our DFT code, 16 runs (170 atoms): 89 to 233 s each on 16 vCPUs (AMD EPYC, Intel Xeon)."]}